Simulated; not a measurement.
{"guest": "S", "face": "CoSi(100)", "about": "S in place of Co, from the face inwards. That bears on whether it gathers at the face of a growing film of CoSi, or is buried in it. The face was cut from the crystal with a = 4.42 Å, with Co and Si outermost. In r²SCAN+rVV10 a thinner clean slab has a lower magnetic state, which isn't used.", "method": "Plane-wave PAW DFT in VASP 6.6.1, with its usual datasets at 450 eV. rev-vdW-DF2 made the structures, from the proposals of the learned potential PET-MAD. RPBE, BEEF-vdW and r²SCAN+rVV10 are single points on those, with all lengths scaled to each one's own lattice. The face is an ideal one, in a small cell with no other defect, and energies are electronic unless they say otherwise. The slab is Co40Si40, 9.7 Å thick with its lowest 24 atoms held, in a cell of 0.78 nm² by 23.3 Å. Its k-mesh is 3×3 for structures and 4×4 shifted for energies, which are extrapolated from a Gaussian smearing of 0.2 eV, and have a dipole correction. The slab's runs have no spin, and each state was tested for a magnet from one start in rev-vdW-DF2. Against rev-vdW-DF2's, lengths are +0.9% in RPBE, +0.3% in BEEF-vdW, -0.9% in r²SCAN+rVV10. The guest is counted from H2S less H2, in the gas, and the atom that it replaces from ferromagnetic solid Co, which needn't be in equilibrium with this compound.", "search": "One Co atom was replaced in each of 4 of its planes. At each site, PET-MAD relaxed 32 starts up to 1.5 Å off the site, and DFT the lowest one or two that stayed within 2.4 Å of it and left the other atoms on theirs. Any structure in which whole planes of the film had slid was set aside, even if lower, since these values are for the unfaulted film. The guest may be lower between the atoms, on top of the face, or where a neighbour has filled the site, none of which is sought here, and nor is any barrier.", "known_errors": ["Our check against measurements, mostly quoted ones, had only lone atoms in pure metals, with no halogen and only two on a lattice site. It added the interstitials' zero-point energies. For the deepest H's energy against the enthalpy of solution in the bulk, in 14 cases (H), rev-vdW-DF2 was off by a mean 0.11 eV (24% of their mean size), and by 21% in the changes between them, which met our mark. The first figure is 42% in RPBE, 52% in BEEF-vdW and 23% in r²SCAN+rVV10. For the face's state against the deepest, beside the enthalpy of segregation, in 15 cases (C, S, Si and H), rev-vdW-DF2 was off by a mean 0.29 eV (23% of their mean size), and by 56% in the changes between them, which missed our mark. The first figure is 25% in RPBE, 25% in BEEF-vdW and 30% in r²SCAN+rVV10. Those on a lattice site were off by 0.70 eV (50%) and 0.75 eV (79%), against measurements that we had marked beforehand as weak.", "In random samples, the differences between a case's states and tops moved by a mean 0.01 eV (1% of their mean size) and at most 0.10 eV, in 174 cases, with two more k-points each way in rev-vdW-DF2. Lone atoms' formation energies then moved by a mean 0.01 eV (1% of their mean size) and at most 0.14 eV, in 171 cases. The Bader charges' grid wasn't tested.", "Our DFT code, a second code with its own datasets, differed on the energies between states and tops by a mean 0.02 eV (1% of their mean size) and at most 0.14 eV, in 122 cases, and in r²SCAN+rVV10 by a mean 0.02 eV (1% of their mean size) and at most 0.15 eV, in 122 cases. It didn't repeat the formation energies.", "On lattice sites, a larger slab moved those differences in rev-vdW-DF2 by a mean 0.11 eV (13% of their mean size) and at most 0.53 eV, in 18 cases, and the formation energies by a mean 0.09 eV (5% of their mean size) and at most 0.59 eV, in 20 cases.", "Between the atoms, a larger slab moved those differences in rev-vdW-DF2 by a mean 0.08 eV (4% of their mean size) and at most 0.37 eV, in 9 cases, and the formation energies by a mean 0.05 eV (4% of their mean size) and at most 0.20 eV, in 9 cases.", "With three times the starts, on the same potential, 1 of 119 states and 1 of 15 tops were new or over 0.05 eV lower."], "sites": [{"site_under_the_outermost_atoms_Å": 0.1, "the_guest_lies": "beside or over the vacancy, rather than in it", "formation_energy_eV": {"rev-vdW-DF2": -0.3, "RPBE": 0.29, "BEEF-vdW": -0.02, "r²SCAN+rVV10": -0.39, "range": "0.68 eV, 272% of their mean size", "signs": "differ"}, "energy_over_that_at_4.3_Å_eV": {"rev-vdW-DF2": -4.39, "RPBE": -4.49, "BEEF-vdW": -4.62, "r²SCAN+rVV10": -5.13, "range": "0.74 eV, 16% of their mean size", "signs": "agree"}, "in_rev-vdW-DF2": {"move_off_the_site_Å": 1.85, "height_over_the_clean_face's_outermost_atoms_Å": 1.06, "nearest_neighbours_Å": {"Co": [2.29], "Si": [2.3, 2.31]}, "bader_charge_e": -0.93, "largest_move_of_a_film_atom_Å": 0.18, "it_and_its_neighbours_Å": "S 0.00 0.00 1.06; Co -0.48 1.12 -0.88; Si -1.20 -1.22 -0.48; Si 1.70 1.12 -0.02"}}, {"site_under_the_outermost_atoms_Å": 0.9, "the_guest_lies": "beside or over the vacancy, rather than in it", "formation_energy_eV": {"rev-vdW-DF2": 0.08, "RPBE": 0.62, "BEEF-vdW": 0.36, "r²SCAN+rVV10": -0.03, "range": "0.65 eV, 239% of their mean size", "signs": "too near zero to tell"}, "energy_over_that_at_4.3_Å_eV": {"rev-vdW-DF2": -4.01, "RPBE": -4.16, "BEEF-vdW": -4.24, "r²SCAN+rVV10": -4.76, "range": "0.75 eV, 17% of their mean size", "signs": "agree"}, "in_rev-vdW-DF2": {"move_off_the_site_Å": 1.98, "height_over_the_clean_face's_outermost_atoms_Å": 1.03, "nearest_neighbours_Å": {"Si": [2.16], "Co": [2.41, 2.46]}, "bader_charge_e": -0.83, "largest_move_of_a_film_atom_Å": 0.27, "it_and_its_neighbours_Å": "S 0.00 0.00 1.03; Si 1.81 0.01 -0.16; Co 0.72 2.04 -0.04; Co 0.72 -2.08 -0.06"}}, {"site_under_the_outermost_atoms_Å": 3.0, "the_guest_lies": "beside or over the vacancy, rather than in it", "formation_energy_eV": {"rev-vdW-DF2": 3.26, "RPBE": 3.89, "BEEF-vdW": 3.68, "r²SCAN+rVV10": 3.74, "range": "0.63 eV, 17% of their mean size", "signs": "agree"}, "energy_over_that_at_4.3_Å_eV": {"rev-vdW-DF2": -0.84, "RPBE": -0.88, "BEEF-vdW": -0.92, "r²SCAN+rVV10": -1.0, "range": "0.16 eV, 18% of their mean size", "signs": "agree"}, "in_rev-vdW-DF2": {"move_off_the_site_Å": 0.81, "height_over_the_clean_face's_outermost_atoms_Å": -2.26, "nearest_neighbours_Å": {"Co": [2.15, 2.32, 2.37], "Si": [2.26, 2.51, 2.62]}, "bader_charge_e": -0.9, "largest_move_of_a_film_atom_Å": 0.68, "it_and_its_neighbours_Å": "S 0.00 0.00 -2.26; Co 1.07 -1.22 -0.85; Si -2.24 0.16 -2.04; Co -1.03 -2.07 -2.15; Co -1.02 2.14 -2.10; Si 0.18 1.05 0.00; Si 2.61 0.07 -2.11"}}, {"site_under_the_outermost_atoms_Å": 4.3, "the_guest_lies": "beside or over the vacancy, rather than in it", "formation_energy_eV": {"rev-vdW-DF2": 4.09, "RPBE": 4.78, "BEEF-vdW": 4.6, "r²SCAN+rVV10": 4.74, "range": "0.69 eV, 15% of their mean size", "signs": "agree"}, "in_rev-vdW-DF2": {"move_off_the_site_Å": 1.03, "height_over_the_clean_face's_outermost_atoms_Å": -3.35, "nearest_neighbours_Å": {"Co": [2.19, 2.24, 2.31], "Si": [2.3, 2.32, 2.54]}, "bader_charge_e": -0.97, "largest_move_of_a_film_atom_Å": 1.2, "it_and_its_neighbours_Å": "S 0.00 0.00 -3.35; Co 0.88 1.57 -2.11; Co 2.13 -0.67 -3.14; Si -1.45 1.74 -2.99; Co -2.21 -0.60 -3.06; Si 0.67 -0.94 -1.34; Si 0.88 -2.14 -4.40"}}], "doubts": ["Some of these results are doubtful; see the notes after them."], "notes_on_the_results": {"doubts": ["The clean slab may be a magnet, as its test with spin gave no usable energy.", "The state at 0.1 Å isn't the lowest that was found. A structure with the guest over 2.4 Å from the site lies 0.59 eV lower, in rev-vdW-DF2 on the structures' mesh, and such structures weren't sought for themselves.", "The state at 0.9 Å isn't the lowest that was found. A structure with the guest over 2.4 Å from the site lies 0.10 eV lower, in rev-vdW-DF2 on the structures' mesh, and such structures weren't sought for themselves."]}, "run_times": ["rev-vdW-DF2 single points on a crystal at several volumes in VASP, 2 runs (2 to 8 atoms): 432 to 525 s each on 16 vCPUs (AMD EPYC).", "RPBE single points on a crystal at several volumes in VASP, 2 runs (2 to 8 atoms): 76 to 93 s each on 16 vCPUs (AMD EPYC).", "BEEF-vdW single points on a crystal at several volumes in VASP, 2 runs (2 to 8 atoms): 399 to 598 s each on 16 vCPUs (AMD EPYC).", "r²SCAN+rVV10 single points on a crystal at several volumes in VASP, 2 runs (2 to 8 atoms): 214 to 354 s each on 16 vCPUs (AMD EPYC).", "a search with the learned potential PET-MAD, 5 runs (80 atoms): 85 to 143 s each on 16 vCPUs (AMD EPYC).", "rev-vdW-DF2 relaxation of a slab in VASP, with the learned potential PET-MAD choosing the steps, 11 runs (80 atoms): 791 to 1,599 s each on 16 vCPUs (AMD EPYC, Intel Xeon).", "rev-vdW-DF2 single point on a slab in VASP, with Bader's charges by critic2, 6 runs (80 atoms): 664 to 916 s each on 16 vCPUs (AMD EPYC, Intel Xeon).", "RPBE, BEEF-vdW and r²SCAN+rVV10 single points on a slab in VASP, 5 runs (80 atoms): 2,099 to 3,035 s each on 16 vCPUs (AMD EPYC, Intel Xeon).", "rev-vdW-DF2 test for spin in VASP, 5 runs (80 atoms): 2,577 to 8,194 s each on 16 vCPUs (AMD EPYC, Intel Xeon).", "rev-vdW-DF2 relaxation of a molecule, and its single points in four functionals, in VASP, 2 runs (2 to 3 atoms): 132 to 206 s each on 16 vCPUs (AMD EPYC)."]}